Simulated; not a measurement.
{"formula": "Mg2Zn16Ga", "space_group": "R3m", "property": "Bader charges", "method": {"name": "r²SCAN, with Bader's analysis of the density", "program": "our DFT code", "known_error": "In our tests on over 100 crystals, our DFT code's and VASP's mean charges of an element differed by 0.01 e in the median, and by about 0.3 e at most, in perchlorates, where our DFT code's match a calculation with all the electrons."}, "notes": ["Sites are numbered by element in the order of the structure's list, and are given only where an element's atoms differ by 0.05 e or more.", "A Bader charge is not an oxidation state: in a salt it's usually smaller, and in an alloy it also counts how the atoms share the space.", "Our own script averages the atoms' charges, and gives any maximum of the density on a bond between two like atoms of a non-metal or metalloid to those atoms.", "Electrons between the atoms, as in an electride, count as an atom's unless the density has a maximum there."], "structure": {"cell": {"a": 8.868, "c": 12.871}, "sites": [["Mg", "3a", 0, 0, 0], ["Mg", "3a", 0, 0, 0.3033], ["Zn", "3a", 0, 0, 0.5483], ["Zn", "9b", 0.1641, 0.8359, 0.1373], ["Zn", "9b", 0.1649, 0.8351, 0.4796], ["Zn", "9b", 0.1713, 0.8287, 0.8229], ["Zn", "18c", 0.0003, 0.3137, 0.6462], ["Ga", "3a", 0, 0, 0.7494]], "relaxed_in": "r²SCAN", "starting_structure": "a calculated one from the Alexandria database"}, "values": {"mean_charges_e": {"Mg": 1.6, "Zn": -0.19, "Ga": -0.22}, "charges_of_unlike_sites_e": {"Zn1": -0.07, "Zn2": -0.24, "Zn3": -0.13, "Zn4": -0.23, "Zn5": -0.19}, "mean_basin_volumes_Å3": {"Mg": 7.2, "Zn": 16.2, "Ga": 18.8}}, "ground_state": {"method": "r²SCAN", "program": "our DFT code", "energy_above_hull_meV_per_atom": 43, "magnetic_order": "none"}, "run_times": {"this_property": ["Our DFT code, r²SCAN single point with Bader charges (19 atoms, 400 k-points): 54 s on 16 vCPUs (Intel Xeon)."]}}